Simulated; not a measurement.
{"material": "amorphous Ca₀.₆Ga₀.₄O₁.₂ on monolayer MoS₂", "family": "amorphous insulators on monolayer channels", "design": {"channel": "MoS2", "host": "Ca", "guest": "Ga", "share": 0.4, "nitrogen": 0}, "what": "one cell of amorphous Ca₀.₆Ga₀.₄O₁.₂", "formula": "Ca33Ga22O66", "method": "Quenched from the melt with the learned potential PET-MAD, which also gave the vibrations, and relaxed with its cell in r²SCAN (our DFT code). The gap with vibrations is from one snapshot, so its difference from the gap at rest is noisy. A gap is at Γ. It passes over one filled level for every 20 anions, and up to as many empty ones that are spread over fewer than ten atoms. The optical permittivity is from r²SCAN in VASP.", "check_against_measurements": {"summary": "This method failed its check, against 20 barriers for holes by photoemission on MoS₂ and WS₂ of one or more layers. A change of insulator was 1.31 eV off (root mean square), where 0.5 was allowed and predicting no change gives 1.28. The values were 1.0 eV off, and the worst, one each of TiO₂ and ZnO, 2.5 eV. Three changes of channel on silica were 0.95 eV off, against 0.57. Six conduction edges by internal photoemission were from 0.4 eV too low to 1.4 eV too high. These figures are from before hydrogen was tethered to the anions in the melt. The channel's gap, which the barrier for electrons subtracts, is unchecked, as are the density, the permittivity and the bonds.", "properties": {}}, "caveats": ["By our own rule, a cell is partly crystallised if its cations' strongest Bragg peak is over half a perfect crystal's. Glassy ones have 0.15 to 0.4 of it, and some lie between.", "The hybrid's gaps of these glasses can miss those of real films by about 2 eV either way. Silica's is 9.9 eV against a measured 8.9 (Afanas'ev and Stesmans, 2000)."], "quench_ps": 14.7, "partly_crystallised": false, "density_g_cm3": 3.639, "optical_permittivity_zz": 3.205, "gap_ev": {"r2scan": 3.301, "hse06": 4.34, "dielectric_dependent_pbe0": 5.642, "dielectric_dependent_pbe0_with_vibrations": 5.416}, "cations": {"Ca": {"anions_around": 5.576, "median_bond_angstrom": 2.359}, "Ga": {"anions_around": 4.091, "median_bond_angstrom": 1.855}}, "largest_force_left_ev_angstrom": 0.052, "structure_from_learned_potential": {"lattice_angstrom": [[12.168, 0.0, 0.0], [0.0, 12.168, 0.0], [0.0, 0.0, 12.168]], "sites_fractional": [["Ca", 0.3698, 0.1279, 0.2109], ["Ca", 0.8096, 0.4226, 0.1345], ["O", 0.6937, 0.4096, 0.7187], ["Ca", 0.7608, 0.0562, 0.7116], ["O", 0.4479, 0.2792, 0.1208], ["O", 0.6869, 0.8706, 0.0198], ["O", 0.7388, 0.0474, 0.3474], ["Ga", 0.0626, 0.3987, 0.2014], ["Ga", 0.7022, 0.5118, 0.6137], ["O", 0.7011, 0.1934, 0.0828], ["Ca", 0.5699, 0.5531, 0.1906], ["O", 0.7584, 0.5749, 0.2366], ["Ca", 0.4014, 0.2382, 0.9392], ["O", 0.5482, 0.696, 0.0835], ["O", 0.5271, 0.8019, 0.8549], ["O", 0.4556, 0.3932, 0.589], ["Ca", 0.3001, 0.2998, 0.6294], ["Ga", 0.3215, 0.4984, 0.8815], ["O", 0.2794, 0.1323, 0.0508], ["Ga", 0.2437, 0.8217, 0.1866], ["O", 0.689, 0.2128, 0.8119], ["O", 0.3031, 0.8309, 0.323], ["O", 0.692, 0.1861, 0.538], ["O", 0.0176, 0.6993, 0.6596], ["Ga", 0.9258, 0.6259, 0.5637], ["Ga", 0.4823, 0.6846, 0.5421], ["O", 0.3522, 0.9726, 0.8482], ["O", 0.2286, 0.6722, 0.1616], ["Ca", 0.5036, 0.401, 0.4055], ["O", 0.3658, 0.4925, 0.028], ["O", 0.1561, 0.3174, 0.4726], ["Ca", 0.1843, 0.6063, 0.6813], ["Ca", 0.2833, 0.9697, 0.4438], ["Ga", 0.6752, 0.1447, 0.9415], ["O", 0.9154, 0.0212, 0.1682], ["Ca", 0.369, 0.793, 0.7718], ["O", 0.7962, 0.05, 0.9227], ["O", 0.4006, 0.2396, 0.3742], ["Ca", 0.65, 0.4773, 0.8976], ["Ca", 0.574, 0.135, 0.3831], ["O", 0.0423, 0.2529, 0.1123], ["O", 0.3383, 0.8637, 0.0754], ["O", 0.6877, 0.8128, 0.2864], ["Ca", 0.3649, 0.6786, 0.0349], ["O", 0.8049, 0.6157, 0.6588], ["Ca", 0.2609, 0.0494, 0.6988], ["O", 0.8405, 0.9733, 0.5484], ["Ca", 0.5817, 0.266, 0.67], ["O", 0.5692, 0.008, 0.6915], ["O", 0.818, 0.8622, 0.7793], ["O", 0.0279, 0.594, 0.8989], ["O", 0.2362, 0.4391, 0.7579], ["Ga", 0.0375, 0.1054, 0.782], ["Ca", 0.0721, 0.673, 0.0621], ["O", 0.9627, 0.4934, 0.4955], ["Ca", 0.5065, 0.8588, 0.3085], ["O", 0.5783, 0.6, 0.6403], ["O", 0.1199, 0.8765, 0.1127], ["O", 0.7154, 0.6564, 0.8911], ["Ca", 0.4928, 0.9363, 0.0262], ["Ca", 0.9387, 0.5987, 0.3098], ["Ca", 0.7659, 0.7348, 0.1425], ["Ca", 0.6639, 0.7576, 0.7203], ["O", 0.5688, 0.807, 0.5651], ["Ga", 0.4926, 0.9382, 0.5775], ["Ca", 0.9586, 0.8761, 0.6454], ["O", 0.9297, 0.3541, 0.2699], ["O", 0.4119, 0.1854, 0.7482], ["Ga", 0.1089, 0.4618, 0.4506], ["O", 0.5326, 0.0925, 0.9353], ["O", 0.6901, 0.477, 0.4695], ["O", 0.1069, 0.5062, 0.3042], ["O", 0.0092, 0.3463, 0.868], ["O", 0.6357, 0.3037, 0.2956], ["O", 0.2368, 0.3266, 0.9447], ["O", 0.4118, 0.4851, 0.264], ["O", 0.2883, 0.6476, 0.8643], ["O", 0.0627, 0.0721, 0.9226], ["O", 0.0836, 0.0006, 0.6805], ["Ga", 0.9718, 0.8862, 0.1335], ["Ca", 0.9287, 0.1411, 0.0201], ["O", 0.9151, 0.821, 0.0012], ["Ga", 0.808, 0.8994, 0.9269], ["Ga", 0.3563, 0.4052, 0.151], ["Ga", 0.1839, 0.2463, 0.0643], ["O", 0.6285, 0.4234, 0.0781], ["O", 0.825, 0.4299, 0.9445], ["Ga", 0.5984, 0.2934, 0.1494], ["Ga", 0.8011, 0.0997, 0.4741], ["O", 0.4924, 0.6539, 0.3974], ["O", 0.4725, 0.9905, 0.439], ["O", 0.9177, 0.1643, 0.7142], ["O", 0.1956, 0.1119, 0.3135], ["O", 0.1508, 0.2121, 0.7338], ["Ga", 0.4564, 0.5122, 0.6809], ["O", 0.935, 0.7685, 0.2223], ["Ga", 0.9709, 0.4675, 0.9514], ["Ga", 0.4727, 0.0533, 0.7988], ["Ca", 0.2144, 0.9784, 0.9824], ["Ca", 0.6916, 0.6558, 0.398], ["O", 0.9212, 0.1845, 0.4404], ["O", 0.3486, 0.9045, 0.6163], ["Ga", 0.1486, 0.3325, 0.8238], ["O", 0.9961, 0.4981, 0.102], ["Ca", 0.7079, 0.0149, 0.1758], ["O", 0.8691, 0.7096, 0.4507], ["Ca", 0.2861, 0.6142, 0.3373], ["Ca", 0.8066, 0.342, 0.4085], ["Ca", 0.8327, 0.8772, 0.3745], ["Ca", 0.0077, 0.1626, 0.2781], ["O", 0.4615, 0.4638, 0.8232], ["O", 0.5219, 0.0161, 0.1979], ["O", 0.2501, 0.1333, 0.5381], ["O", 0.2183, 0.3456, 0.1792], ["O", 0.3754, 0.6427, 0.6433], ["Ca", 0.8923, 0.6782, 0.82], ["Ga", 0.6146, 0.7423, 0.9584], ["O", 0.2079, 0.5573, 0.5058], ["Ca", 0.0544, 0.1757, 0.5657], ["Ca", 0.8405, 0.3199, 0.7829], ["Ga", 0.2553, 0.2148, 0.4075]]}, "structure_after_r2scan": {"lattice_angstrom": [[11.982, 0.143, 0.082], [0.143, 12.101, -0.195], [0.082, -0.195, 12.318]], "sites_fractional": [["Ca", 0.3685, 0.1401, 0.2073], ["Ca", 0.8133, 0.428, 0.1384], ["O", 0.6966, 0.4137, 0.7238], ["Ca", 0.7571, 0.054, 0.7063], ["O", 0.451, 0.2831, 0.1155], ["O", 0.689, 0.8754, 0.0191], ["O", 0.7446, 0.0547, 0.3425], ["Ga", 0.0673, 0.403, 0.1982], ["Ga", 0.6983, 0.514, 0.621], ["O", 0.7014, 0.2006, 0.0791], ["Ca", 0.5762, 0.5611, 0.2153], ["O", 0.7695, 0.5792, 0.2495], ["Ca", 0.4099, 0.2447, 0.9343], ["O", 0.5668, 0.6943, 0.0956], ["O", 0.5078, 0.7862, 0.8807], ["O", 0.4516, 0.3923, 0.5935], ["Ca", 0.2987, 0.2941, 0.6285], ["Ga", 0.3096, 0.4921, 0.8874], ["O", 0.2874, 0.1348, 0.0427], ["Ga", 0.2433, 0.8175, 0.1849], ["O", 0.6833, 0.2176, 0.8148], ["O", 0.2995, 0.8278, 0.3216], ["O", 0.6801, 0.1771, 0.5459], ["O", 0.0134, 0.6958, 0.6626], ["Ga", 0.9238, 0.6261, 0.5624], ["Ga", 0.4736, 0.6758, 0.5524], ["O", 0.3493, 0.9708, 0.8455], ["O", 0.2402, 0.6673, 0.1572], ["Ca", 0.4998, 0.4097, 0.4116], ["O", 0.3648, 0.4949, 0.0275], ["O", 0.1567, 0.3194, 0.4781], ["Ca", 0.1742, 0.5985, 0.6838], ["Ca", 0.2848, 0.9626, 0.4476], ["Ga", 0.6759, 0.1473, 0.9402], ["O", 0.9199, 0.0294, 0.1466], ["Ca", 0.3586, 0.7891, 0.7798], ["O", 0.799, 0.0524, 0.9172], ["O", 0.3992, 0.2413, 0.3743], ["Ca", 0.6461, 0.479, 0.9067], ["Ca", 0.5706, 0.1363, 0.3847], ["O", 0.047, 0.2517, 0.1076], ["O", 0.3462, 0.8665, 0.0851], ["O", 0.6757, 0.8046, 0.3033], ["Ca", 0.385, 0.6808, 0.0328], ["O", 0.7962, 0.6268, 0.6519], ["Ca", 0.262, 0.0445, 0.6952], ["O", 0.8393, 0.9797, 0.5432], ["Ca", 0.5795, 0.2723, 0.6742], ["O", 0.5726, 0.9784, 0.6997], ["O", 0.8156, 0.8623, 0.776], ["O", 0.0275, 0.5726, 0.8786], ["O", 0.2292, 0.4344, 0.7584], ["Ga", 0.0366, 0.0976, 0.7711], ["Ca", 0.1107, 0.6604, 0.0223], ["O", 0.9575, 0.4895, 0.496], ["Ca", 0.5014, 0.8676, 0.2948], ["O", 0.569, 0.5989, 0.6564], ["O", 0.1213, 0.8634, 0.1014], ["O", 0.7143, 0.6555, 0.8845], ["Ca", 0.4941, 0.9447, 0.0276], ["Ca", 0.9485, 0.6215, 0.3028], ["Ca", 0.7576, 0.7374, 0.1552], ["Ca", 0.6562, 0.7621, 0.7272], ["O", 0.5749, 0.7904, 0.5596], ["Ga", 0.4989, 0.9255, 0.5741], ["Ca", 0.954, 0.8702, 0.6321], ["O", 0.9352, 0.3553, 0.2641], ["O", 0.415, 0.1784, 0.7447], ["Ga", 0.1076, 0.4627, 0.449], ["O", 0.5342, 0.0908, 0.9307], ["O", 0.6862, 0.4811, 0.4776], ["O", 0.108, 0.5086, 0.3057], ["O", 0.0065, 0.3254, 0.8804], ["O", 0.6357, 0.3095, 0.2974], ["O", 0.2386, 0.3311, 0.9394], ["O", 0.4128, 0.4863, 0.2641], ["O", 0.2679, 0.6456, 0.8835], ["O", 0.0678, 0.0611, 0.9068], ["O", 0.0839, 0.9946, 0.6637], ["Ga", 0.971, 0.8857, 0.1222], ["Ca", 0.9371, 0.1488, 0.0049], ["O", 0.9188, 0.8167, 0.991], ["Ga", 0.8118, 0.9015, 0.9234], ["Ga", 0.3596, 0.4125, 0.1485], ["Ga", 0.1893, 0.2504, 0.058], ["O", 0.6292, 0.4344, 0.09], ["O", 0.8217, 0.428, 0.9507], ["Ga", 0.5994, 0.3022, 0.1532], ["Ga", 0.7995, 0.1077, 0.4731], ["O", 0.4845, 0.6285, 0.4128], ["O", 0.4771, 0.9853, 0.4423], ["O", 0.9154, 0.1618, 0.7095], ["O", 0.1927, 0.1155, 0.3103], ["O", 0.1495, 0.2067, 0.728], ["Ga", 0.4489, 0.5093, 0.6904], ["O", 0.9212, 0.7939, 0.2277], ["Ga", 0.9697, 0.46, 0.9521], ["Ga", 0.4734, 0.0467, 0.7973], ["Ca", 0.2163, 0.9782, 0.9841], ["Ca", 0.6919, 0.6654, 0.4217], ["O", 0.9177, 0.1942, 0.4388], ["O", 0.3535, 0.8926, 0.6147], ["Ga", 0.1451, 0.3257, 0.8223], ["O", 0.0077, 0.5019, 0.0954], ["Ca", 0.7177, 0.0344, 0.1697], ["O", 0.8812, 0.7211, 0.4553], ["Ca", 0.2853, 0.6155, 0.3385], ["Ca", 0.817, 0.3604, 0.4056], ["Ca", 0.8251, 0.8827, 0.3756], ["Ca", 0.0039, 0.1644, 0.2694], ["O", 0.4542, 0.4567, 0.8279], ["O", 0.5261, 0.0264, 0.1997], ["O", 0.252, 0.129, 0.5348], ["O", 0.2224, 0.3486, 0.174], ["O", 0.3641, 0.6397, 0.6555], ["Ca", 0.8925, 0.6779, 0.8168], ["Ga", 0.621, 0.7427, 0.9663], ["O", 0.201, 0.5633, 0.5055], ["Ca", 0.0522, 0.1726, 0.5599], ["Ca", 0.8386, 0.3171, 0.787], ["Ga", 0.2538, 0.2127, 0.4088]]}, "run_times": ["r²SCAN and HSE06 on the channel in our DFT code, 2 runs (3 to 12 atoms): 8 to 30 s each on 16 vCPUs (AMD EPYC, Intel Xeon).", "melt, quench and vibrations of the glass with PET-MAD, 6 runs (121 atoms): 2,902 to 3,726 s each on 4 vCPUs (AMD EPYC).", "r²SCAN relaxation of the glass in our DFT code, 6 runs (121 atoms): 150 to 550 s each on 16 vCPUs (AMD EPYC, Intel Xeon).", "levels of the glass in our DFT code, once with HSE06 and twice with dielectric-dependent PBE0, 6 runs (121 atoms): 398 to 678 s each on 16 vCPUs (AMD EPYC, Intel Xeon).", "melt and quench of the film with PET-MAD, 16 runs (144 atoms): 1,840 to 4,546 s each on 4 vCPUs (AMD EPYC).", "relaxation of the sheet on the film with PET-MAD and D3, 16 runs (180 atoms): 439 to 1,030 s each on 4 vCPUs (AMD EPYC).", "r²SCAN+rVV10 relaxation of the stack in our DFT code, 16 runs (180 atoms): 79 to 200 s each on 16 vCPUs (AMD EPYC, Intel Xeon)."]}